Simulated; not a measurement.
{"formula": "Y3Te2S", "space_group": "P-3m1", "property": "electric field gradients and quadrupole couplings", "method": {"name": "r²SCAN+rVV10", "program": "dft", "known_error": "In our tests on 74 crystals, 83 quadrupole couplings of various elements lay typically 10% from the measured ones, and within 25% four times in five, though small ones can be far off."}, "notes": ["The gradients are for atoms at rest. Vzz is the tensor's principal value of largest size. A coupling is the size of eQVzz/h, for the isotope's tabulated quadrupole moment Q (Stone, IAEA, INDC(NDS)-0833, 2021). A site's number counts its element's sites in the structure's order.", "Spin–orbit coupling is left out, which can move the gradients at and beside Te. In our tests it moved some heavy elements' by next to nothing, and Bi's in Bi₂Se₃ by over half."], "caution": "Some of these results are doubtful; see the notes after them.", "structure": {"cell": {"a": 4.138, "c": 10.568}, "sites": [["Y", "1a", 0, 0, 0], ["Y", "2d", "1/3", "2/3", 0.3683], ["Te", "2d", "1/3", "2/3", 0.8193], ["S", "1b", 0, 0, 0.5]], "relaxed_in": "r²SCAN+rVV10", "starting_structure": "a calculated one from the Open Quantum Materials Database"}, "values": {"sites": {"Y1": {"Vzz_1e21_V_per_m2": -1.08, "asymmetry": 0.0}, "Y2": {"Vzz_1e21_V_per_m2": 0.98, "asymmetry": 0.0}, "Te": {"Vzz_1e21_V_per_m2": 5.61, "asymmetry": 0.0}, "S": {"Vzz_1e21_V_per_m2": -1.28, "asymmetry": 0.0, "Vzz_axis": "along c", "isotope": "33S", "quadrupole_coupling_size_MHz": 2.15, "highest_NQR_line_MHz": 1.08}}}, "ground_state": {"method": "r²SCAN+rVV10", "program": "dft", "energy_above_hull_meV_per_atom": 70, "magnetic_order": "none"}, "notes_on_the_results": {"notes": ["By Löwdin's projections, S's p orbital along the axis of Vzz holds 1.59 electrons, and the two across it 1.55 each on average. These counts move charge from anions to cations, so they compare only between sites with like neighbours, and to about 0.03 electron. In our tests an imbalance of under 0.2 electron followed the gradient poorly.", "At Y1, Y2 and Te, a coarser mesh of k-points may change the gradient by up to a quarter, or by 0.04 × 10²¹ V/m² where it is small."]}, "run_times": {"this_property": ["r²SCAN+rVV10 single point with electric field gradients, 2 runs (6 atoms): 8 s (1,125 k-points) and 18 s (3,087 k-points) on 16 vCPUs (Intel Xeon).", "r²SCAN+rVV10 single point (6 atoms, 576 k-points): 27 s on 4 vCPUs (Intel Xeon).", "Together these used 8.7 vCPU-minutes."]}}